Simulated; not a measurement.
{"formula": "BaPd(IO3)4", "space_group": "P1", "property": "electric field gradients and quadrupole couplings", "method": {"name": "r²SCAN", "program": "dft", "known_error": "In our tests on 74 crystals, 83 quadrupole couplings of various elements lay typically 10% from the measured ones, and within 25% four times in five, though small ones can be far off."}, "notes": ["The gradients are for atoms at rest. Vzz is the tensor's principal value of largest size. A coupling is the size of eQVzz/h, for the isotope's tabulated quadrupole moment Q (Stone, IAEA, INDC(NDS)-0833, 2021). A site's number counts its element's sites in the structure's order.", "Spin–orbit coupling is left out, which can move the gradients at and beside I. In our tests it moved some heavy elements' by next to nothing, and Bi's in Bi₂Se₃ by over half.", "The remaining notes are on the crystal's structure and ground state.", "In our tests on compounds of Rh, Ir, Pd, Pt or Au with oxygen or a halogen, the gap in r²SCAN was typically 30 to 50% narrower than HSE06's, which may itself be too wide."], "caution": "Some of these results are doubtful; see the notes after them.", "values": {"sites": {"Ba": {"Vzz_1e21_V_per_m2": 11.3, "asymmetry": 0.82, "isotope": "137Ba", "quadrupole_coupling_size_MHz": 64.5, "highest_NQR_line_MHz": 35.7}, "Pd": {"Vzz_1e21_V_per_m2": null}, "I1": {"Vzz_1e21_V_per_m2": -55.1, "asymmetry": 0.03, "Vzz_axis": "at 56° to its shortest bond (to O)", "isotope": "127I", "quadrupole_coupling_size_MHz": 917, "highest_NQR_line_MHz": 275}, "I2": {"Vzz_1e21_V_per_m2": -53.1, "asymmetry": 0.14, "Vzz_axis": "at 61° to its shortest bond (to O)", "isotope": "127I", "quadrupole_coupling_size_MHz": 883, "highest_NQR_line_MHz": 264}, "I3": {"Vzz_1e21_V_per_m2": -51.6, "asymmetry": 0.06, "Vzz_axis": "at 57° to its shortest bond (to O)", "isotope": "127I", "quadrupole_coupling_size_MHz": 859, "highest_NQR_line_MHz": 258}, "I4": {"Vzz_1e21_V_per_m2": -53.2, "asymmetry": 0.17, "Vzz_axis": "at 57° to its shortest bond (to O)", "isotope": "127I", "quadrupole_coupling_size_MHz": 884, "highest_NQR_line_MHz": 264}, "O1": {"Vzz_1e21_V_per_m2": 14.3, "asymmetry": 0.1, "isotope": "17O", "quadrupole_coupling_size_MHz": 8.83, "highest_NQR_line_MHz": 2.64}, "O2": {"Vzz_1e21_V_per_m2": 14.4, "asymmetry": 0.68, "isotope": "17O", "quadrupole_coupling_size_MHz": 8.92, "highest_NQR_line_MHz": 2.49}, "O3": {"Vzz_1e21_V_per_m2": 14.0, "asymmetry": 0.79, "isotope": "17O", "quadrupole_coupling_size_MHz": 8.69, "highest_NQR_line_MHz": 2.38}, "O4": {"Vzz_1e21_V_per_m2": 13.6, "asymmetry": 0.1, "isotope": "17O", "quadrupole_coupling_size_MHz": 8.45, "highest_NQR_line_MHz": 2.53}, "O5": {"Vzz_1e21_V_per_m2": 13.9, "asymmetry": 0.74, "isotope": "17O", "quadrupole_coupling_size_MHz": 8.61, "highest_NQR_line_MHz": 2.38}, "O6": {"Vzz_1e21_V_per_m2": 14.1, "asymmetry": 0.63, "isotope": "17O", "quadrupole_coupling_size_MHz": 8.76, "highest_NQR_line_MHz": 2.46}, "O7": {"Vzz_1e21_V_per_m2": 13.7, "asymmetry": 0.21, "isotope": "17O", "quadrupole_coupling_size_MHz": 8.48, "highest_NQR_line_MHz": 2.52}, "O8": {"Vzz_1e21_V_per_m2": 13.6, "asymmetry": 0.06, "isotope": "17O", "quadrupole_coupling_size_MHz": 8.42, "highest_NQR_line_MHz": 2.53}, "O9": {"Vzz_1e21_V_per_m2": 15.1, "asymmetry": 0.13, "isotope": "17O", "quadrupole_coupling_size_MHz": 9.34, "highest_NQR_line_MHz": 2.79}, "O10": {"Vzz_1e21_V_per_m2": 14.4, "asymmetry": 0.23, "isotope": "17O", "quadrupole_coupling_size_MHz": 8.89, "highest_NQR_line_MHz": 2.64}, "O11": {"Vzz_1e21_V_per_m2": 15.0, "asymmetry": 0.18, "isotope": "17O", "quadrupole_coupling_size_MHz": 9.31, "highest_NQR_line_MHz": 2.78}, "O12": {"Vzz_1e21_V_per_m2": 13.2, "asymmetry": 0.42, "isotope": "17O", "quadrupole_coupling_size_MHz": 8.17, "highest_NQR_line_MHz": 2.38}}}, "structure": {"cell": {"a": 5.835, "b": 7.374, "c": 8.109, "alpha": 105.35, "beta": 94.36, "gamma": 112.66}, "sites": [["Ba", "1a", 0.0008, 0.0003, 0.0003], ["Pd", "1a", 0.2191, 0.9977, 0.4747], ["I", "1a", 0.3011, 0.6928, 0.6898], ["I", "1a", 0.3075, 0.6432, 0.1739], ["I", "1a", 0.6111, 0.3441, 0.848], ["I", "1a", 0.6823, 0.308, 0.3425], ["O", "1a", 0.0326, 0.3955, 0.0943], ["O", "1a", 0.0801, 0.7809, 0.5928], ["O", "1a", 0.111, 0.7894, 0.2356], ["O", "1a", 0.1692, 0.697, 0.8862], ["O", "1a", 0.2919, 0.2109, 0.7066], ["O", "1a", 0.3401, 0.2131, 0.3528], ["O", "1a", 0.424, 0.6436, 0.3865], ["O", "1a", 0.483, 0.3109, 0.0417], ["O", "1a", 0.5765, 0.9396, 0.774], ["O", "1a", 0.6306, 0.6018, 0.8781], ["O", "1a", 0.688, 0.0639, 0.2283], ["O", "1a", 0.8121, 0.3393, 0.5637]], "relaxed_in": "r²SCAN", "starting_structure": "a measured one from the Crystallography Open Database"}, "ground_state": {"method": "r²SCAN", "program": "dft", "energy_above_hull_meV_per_atom": 0, "magnetic_order": "none"}, "notes_on_the_results": {"notes": ["In 10²¹ V/m², Vzz comes out as −15.4 (asymmetry 0.12) at Pd. That isn't given as a value, since it's what is left of large parts that cancel, on which our codes have disagreed.", "By Löwdin's projections, I1's p orbital along the axis of Vzz holds 1.17 electrons, and the two across it 0.84 each on average; I2's p orbital along the axis of Vzz holds 1.16 electrons, and the two across it 0.84 each on average; I4's p orbital along the axis of Vzz holds 1.18 electrons, and the two across it 0.84 each on average. These counts move charge from anions to cations, so they compare only between sites with like neighbours, and to about 0.03 electron. In our tests such counts followed large changes of a gradient, but not always those of about 10%.", "Where the asymmetry is near 1, Vzz's sign and axis say little."]}, "run_times": {"this_property": ["r²SCAN single point with electric field gradients (18 atoms, 140 k-points): 22 s on 16 vCPUs (AMD EPYC).", "r²SCAN single point (18 atoms, 140 k-points): 26 s on 16 vCPUs (AMD EPYC).", "Together these used 13 vCPU-minutes."]}}